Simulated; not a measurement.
{"formula": "Fe4Pt5Ga", "space_group": "P4/mmm", "property": "magnetic moments under pressure", "method": {"name": "r²SCAN, from cells of slightly less and more volume with the shape and atoms relaxed, at 0 K", "program": "dft", "known_error": "In our tests of r²SCAN on three strongly magnetic metals, the net moment's fall with pressure was within 12% of the measured one in two of them, but three times too small in YFe₂, and in 29 crystals whose d ln m/d ln V was 1 or more, another meta-GGA found no magnetic order in half, and typically differed by a factor of two in the rest."}, "notes": ["The values leave out spin–orbit coupling.", "The remaining notes are on the crystal's structure and ground state.", "r²SCAN puts the magnetic metals Cr, Fe and Co too low in energy beside many of their compounds, so one that has been made can seem unstable, most of all where that element is among its competing phases.", "r²SCAN can give a metal moments that are too large, or that the real one lacks, and can choose the wrong order."], "structure": {"cell": {"a": 2.758, "c": 18.483}, "sites": [["Fe", "2g", 0, 0, 0.0998], ["Fe", "2g", 0, 0, 0.2989], ["Pt", "1c", 0.5, 0.5, 0], ["Pt", "2h", 0.5, 0.5, 0.1996], ["Pt", "2h", 0.5, 0.5, 0.4016], ["Ga", "1b", 0, 0, 0.5]], "relaxed_in": "r²SCAN", "starting_structure": "a calculated one from the Alexandria database"}, "values": {"log_moment_slope_with_log_volume": 0.37, "hydrostatic_bulk_modulus_GPa": 214}, "ground_state": {"method": "r²SCAN", "program": "dft", "energy_above_hull_meV_per_atom": 30, "magnetic_order": "antiferromagnetic"}, "notes_on_the_results": {"notes": ["With 2% less and more volume (steps of 0.02 in ln V), and the shape and atoms relaxed, in the same magnetic order, the pressure changes by +4.48 and −4.06 GPa, which is a bulk modulus of 214 GPa. Each 1% of volume changes a by 0.32% and c by 0.36%.", "The integral of the spin density's size, which is 1.57 μB per atom, changes by −0.76% when squeezed and by +0.72% when stretched, so d ln m/d ln V is 0.37."]}, "run_times": {"this_property": ["r²SCAN relaxation in a fixed cell, 5 runs (20 atoms, 324 k-points, spin-polarised): from 28 s (1 step) to 80 s (3 steps) on 16 vCPUs, summing to 4.5 min."]}}